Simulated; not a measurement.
{"formula": "Ni4Rh4Pt", "space_group": "I4/mmm", "property": "plasma frequency and Fermi velocity", "method": {"name": "r²SCAN", "program": "The DFT code and BoltzTraP2 26.3.1", "known_error": "In our tests on 28 metals, its plasma frequencies missed the measured ones by 13% in the median and were mostly too high, most of all in the magnets Fe and FeSn, at 1.7 and 2.6 times the measured."}, "notes": ["BoltzTraP2 interpolated the bands from 1170 irreducible k-points. The sums over the Fermi surface are at 300 K, without spin–orbit coupling. The plasma frequency is Drude's, unscreened. All electrons are taken to have one mean free path λ, which isn't calculated. Correlations that make electrons heavier are left out.", "These are the figures of the magnetic order that is given, and can change much with that order.", "The remaining notes are on the crystal's structure and ground state.", "The magnetic orders were compared without spin–orbit coupling, which is strong on Rh, and can change which is lowest.", "r²SCAN can give a metal moments that are too large, or that the real one lacks, and can choose the wrong order."], "structure": {"cell": {"a": 7.916, "c": 3.677}, "sites": [["Ni", "8h", 0.3306, 0.3306, 0], ["Rh", "8i", 0.3319, 0, 0], ["Pt", "2a", 0, 0, 0]], "relaxed_in": "r²SCAN", "starting_structure": "a calculated one from the Alexandria database"}, "values": {"plasma_frequency_eV": 5.1, "rms_fermi_velocity_1e5_m_per_s": 4.07, "resistivity_times_mean_free_path_1e-16_ohm_m2": 9.26, "lowest_plasma_frequency_eV": 5.01, "highest_plasma_frequency_eV": 5.27, "resistivity_times_mean_free_path_along_best_axis_1e-16_ohm_m2": 8.02, "resistivity_times_mean_free_path_along_worst_axis_1e-16_ohm_m2": 10.0, "spin_polarisation_of_current_percent": 46}, "ground_state": {"method": "r²SCAN", "program": "dft", "energy_above_hull_meV_per_atom": 37, "magnetic_order": "ferromagnetic"}, "notes_on_the_results": {"notes": ["The plasma frequency is 5.01 eV in the ab plane and 5.27 along c, with a root mean square of 5.10.", "The resistivity times λ is 10.0 × 10⁻¹⁶ Ω m² in the ab plane and 8.02 along c, with a harmonic mean of 9.26.", "The mean plasma frequency is 4.35 eV for the majority spin and 2.66 eV for the minority spin, which add in squares. In these sums the two spins have 0.27 and 0.50 states per eV and atom, with root-mean-square velocities of 5.83 and 2.64 × 10⁵ m/s. With one relaxation time, the current's spin polarisation is 46%, in favour of the majority spin."]}, "run_times": {"this_property": ["r²SCAN single point with band energies, 10 runs (9 atoms, 1,029 k-points, spin-polarised): from 17 s (bands at 390 k-points) to 52 s (bands at 320 k-points) on 16 vCPUs, summing to 5.0 min.", "BoltzTraP2, band interpolation and Boltzmann transport, 4 runs (9 atoms): from 30 s (25 bands, 210 irreducible k-points) to 40 s (25 bands, 1,170 irreducible k-points) on 4 vCPUs (AMD EPYC), summing to 2.3 min.", "Together these used 90 vCPU-minutes."]}}